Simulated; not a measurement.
{"formula": "Ag3CuS2", "space_group": "I4_1/amd", "property": "relaxed structure and ground state", "method": {"name": "r²SCAN", "program": "ABINIT 10.8.3", "in_general": "The crystal is relaxed with density functional theory in ABINIT, a plane-wave PAW code, using r²SCAN, a meta-GGA functional, with spin. DFT starts from a learned potential's guess (PET-MAD or PET-OMat) where that lies near the starting structure, and from the starting structure too where the guess goes far. A few collinear magnetic orders are tried wherever a moment survives, and the relaxation keeps the starting symmetry unless such an order lowers it. All this is at 0 K, for perfectly ordered crystals, without zero-point energy, spin–orbit coupling, a Hubbard U or long-range dispersion forces. ABINIT's PAW files are the JTH set, which was made with PBE."}, "values": {"volume_Å3_per_atom": 18.39, "density_g_per_cm3": 6.79, "formation_energy_eV_per_atom": -0.124, "band_gap_eV": 0.46, "least_direct_gap_eV": 0.46, "magnetic_order": "none"}, "structure": {"origin_choice": 2, "cell": {"a": 8.579, "c": 11.994}, "sites": [["Ag", "8c", 0, 0, 0], ["Ag", "16g", 0.3154, 0.5654, 0.875], ["Cu", "8e", 0, 0.25, 0.2238], ["S", "16h", 0, -0.0016, 0.2129]], "relaxed_in": "r²SCAN", "starting_structure": "a measured one from the Crystallography Open Database", "before_relaxation": {"space_group": "I4_1/amd", "origin_choice": 2, "cell": {"a": 8.671, "c": 11.757}, "sites": [["Ag", "8c", 0, 0, 0], ["Ag", "16g", 0.3119, 0.5619, 0.875], ["Cu", "8e", 0, 0.25, 0.2153], ["S", "16h", 0, 0.001, 0.2125]]}}, "measured": ["Measured at an unlisted temperature: a = 8.671 Å and c = 11.757 Å (Baker et al., Australian Journal of Chemistry, 1992; COD 9012598). The relaxed volume is 0.1% smaller. In the measured cell, the relaxed fractional coordinates put every atom within 0.10 Å of its measured place. One Ag atom's 2 nearest Cu in the measured crystal lie at a mean of 2.97 Å, and in the relaxed one the same atoms lie at a mean of 2.88 Å. Either the calculation or the measurement may be at fault, since published coordinates are often much less sure than the cell."], "notes_on_the_results": {"notes": ["Relaxed Ag₃CuS₂: space group I4_1/amd, 24 atoms in the primitive cell, 18.39 Å³ per atom, 6.79 g/cm³", "Neighbours: Ag1 has 6 S (2 at 2.55 and 4 at 3.06 Å, the nearest two 180° apart) and 4 Ag at 3.14 Å [AgS₆ octahedron, uneven bonds, angles 81 to 99°]. Ag2 has 4 S (2 at 2.57 and 2 at 2.96 Å), 2 Cu at 2.88 Å and 6 Ag (2 at 3.14, 2 at 3.17 and 2 at 3.20 Å). Cu has 2 S at 2.16 Å (173° apart) and 4 Ag at 2.88 Å. S has 1 Cu at 2.16 Å and 7 Ag (3 at 2.55 to 2.57 and 4 at 2.96 to 3.06 Å). The shortest Cu–Cu distance is 3.63 Å.", "Formation energy: −0.124 eV per atom, from fcc Ag (space group Fm-3m), fcc Cu (space group Fm-3m) and orthorhombic S₈ (space group Fddd).", "Magnetism: no moments survive from a start with parallel spins.", "Band gap (r²SCAN): 0.46 eV, direct, at Γ."]}, "run_times": {"this_calculation": ["ABINIT, r²SCAN single point, 3 runs (24 atoms): from 9.8 min (75 k-points) to 17 min (16 k-points, spin-polarised, light settings) on 16 vCPUs (AMD EPYC), summing to 40 min.", "The learned potential PET-OMat, finite-difference Hessian to precondition DFT's relaxation (24 atoms): 11 s on 4 vCPUs (AMD EPYC).", "ABINIT, r²SCAN relaxation (24 atoms, 3×3×3 k-mesh, 4 steps): 53 min on 16 vCPUs (AMD EPYC).", "ABINIT, r²SCAN single point with band energies (24 atoms, 75 k-points, bands at 62 k-points): 21 min on 16 vCPUs (AMD EPYC).", "Together these used 30 vCPU-hours."]}}